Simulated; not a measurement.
{"formula": "CoCl2", "space_group": "I-43m", "property": "altermagnetism and spin splitting", "method": {"name": "r²SCAN+U+rVV10 (U = 2.3 eV on Co)", "program": "dft", "known_error": "Its classing of a given order agreed with a second analysis for all 137 antiferromagnets in our tests, so it is as sure as the calculated order and structure."}, "notes": ["In the calculated order, spins are opposed in all of the Co–Co pairs at 3.71 Å and in none at 5.24 Å. The real crystal's pattern can be another.", "The remaining notes are on the crystal's structure and ground state.", "In our tests on five chlorides and bromides, the gap in r²SCAN with a U was up to 1.5 eV too narrow.", "r²SCAN+U+rVV10 can choose the wrong magnetic order, or give one to a crystal that really has none."], "structure": {"cell": {"a": 10.483}, "sites": [["Co", "12d", 0.25, 0.5, 0], ["Cl", "24g", 0.1288, 0.1288, 0.3741]], "relaxed_in": "r²SCAN+U+rVV10 (U = 2.3 eV on Co)", "starting_structure": "a calculated one from the Open Quantum Materials Database"}, "values": {"is_altermagnet": false, "largest_spin_moment_within_a_sphere_μB": 2.57, "best_other_order_less_best_altermagnet_meV_per_magnetic_atom": -8.4}, "measured": ["Measured on CoCl2 (rhombohedral, R-3m): ordered moment 3.1 μB (for Co, neutron diffraction)."], "ground_state": {"method": "r²SCAN+U+rVV10", "program": "dft", "energy_above_hull_meV_per_atom": 107, "magnetic_order": "antiferromagnetic"}, "notes_on_the_results": {"notes": ["It isn't an altermagnet, since a translation takes one spin's atoms to the other's, which makes the two spins' bands the same at every k-point. Of the orders that were searched, the best altermagnet lies 8.4 meV per Co higher. That compares the best order of each sort on the structure and k-points of the search's rougher runs, and so leaves out what each gains by relaxing.", "The remaining notes are on the crystal's structure and ground state.", "The crystal lies 107 meV per atom above another structure of this formula, a measured one (COD 1011293) in space group R-3m."]}}